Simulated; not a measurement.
{"formula": "Th2AmO6", "space_group": "P-3m1", "property": "orbital make-up of the electronic states", "method": {"name": "r²SCAN, with Löwdin's projections of the states", "program": "our DFT code", "known_error": "In our tests on 61 crystals, our DFT code and VASP agreed within 0.05 eV on a centre and 1 point on a share nine times in ten, but another choice of orbitals often changes a share by 10 to 60% of itself, and typically moves a centre by 0.1 eV, or by 0.3 for an early metal's d and 0.7 for a metal's p."}, "notes": ["Our DFT code projects the states on free atoms' orbitals, made orthogonal by Löwdin's method, and our own script averages over energy, so counts and shares are approximate.", "A shell's centre is the mean energy of the middle 80% of its filled states, over all its element's atoms, and its marks are the means around their 10% and 90% points. Its count includes its share of the bonds, so a formally empty shell has one too.", "What a shell has below the lowest energy that is counted, as in the 2s bands of N, O and F, is left out, so its count can be short.", "Energies are from the valence-band top, and states are counted down to −12 eV. A shell may have gaps between its marks, so its centre is a mean and needn't be a level. Weight in a distant band can pull a mark far out, and the centre too.", "In reality the 5f states of Am are much changed by spin–orbit coupling and by correlation, which are left out, so their figures are only a rough guide.", "The shares of the highest filled and the lowest empty state are means over any states that are degenerate with them. Those within 0.3 eV can differ, since a flatter band nearby can outweigh that state.", "In reality the 5f states of Th and Am are much changed by spin–orbit coupling and by correlation, which are left out, so their figures are only a rough guide.", "The rest of the states lies in shells that aren't named, such as most elements' outer s, or in no orbital, as between the atoms. Most metals' empty p shells aren't projected on, so their neighbours' counts and shares take in part of that weight.", "The d shells of Th and Am are wide enough to take in part of the neighbours' states, so their weight in the filled states can be too high.", "The f shell of Th is empty in the free atom, so its count is mixed in from other states, and its weight in the filled states depends much on the projection.", "These states are calculated without spin–orbit coupling, which would split Th 5f and Th 6d.", "The remaining notes are on the crystal's structure and ground state.", "Nearly all the compounds of Am from which the hull is built are copies of like elements' compounds, so a missing competing phase is likelier than usual.", "A partly filled 5f shell has several states in r²SCAN, and a calculation can end in one that is up to 0.1 eV per atom above the lowest, with another gap and another ranking of the magnetic orders. In our tests against measurement, r²SCAN bound trivalent americium too weakly, by about 0.8 eV for each Am atom, and tetravalent by 0.4. So it can make americium divalent where it really isn't.", "r²SCAN puts the filled 5f levels of americium too high and the empty ones too low, so the real gap may be much wider than r²SCAN's, as it was by 1.5 to 2 eV in our tests of three dioxides.", "r²SCAN can choose the wrong magnetic order, or give one to a crystal that really has none."], "caution": "The crystal's structure or ground state is in some doubt; see the notes after the results.", "structure": {"cell": {"a": 3.939, "c": 9.464}, "sites": [["Th", "2d", "1/3", "2/3", 0.3273], ["Am", "1a", 0, 0, 0], ["O", "2c", 0, 0, 0.2408], ["O", "2d", "1/3", "2/3", 0.0767], ["O", "2d", "1/3", "2/3", 0.5867]], "relaxed_in": "r²SCAN", "starting_structure": "a guess, made by putting other elements into another crystal's structure, with its cell estimated from like compounds, by learned potentials and a fit to DFT's volumes"}, "values": {"filled_shells": {"Th 6d": {"electrons_per_atom": 1.3, "centre_eV": -3.8, "lower_mark_eV": -4.7, "upper_mark_eV": -2.3}, "Th 5f": {"electrons_per_atom": 0.6, "centre_eV": -2.49, "lower_mark_eV": -3.9, "upper_mark_eV": -1.5}, "Am 6d": {"electrons_per_atom": 1.3, "centre_eV": -3.61, "lower_mark_eV": -4.6, "upper_mark_eV": -2.1}, "Am 5f": {"electrons_per_atom": 5.8, "centre_eV": -1.46, "lower_mark_eV": -3.0, "upper_mark_eV": -0.4}, "O 2p": {"electrons_per_atom": 4.7, "centre_eV": -2.84, "lower_mark_eV": -4.4, "upper_mark_eV": -1.4}}, "shares_within_0.3_eV_of_the_valence_band_top_percent": {"Am 5f": 59, "O 2p": 36, "Th 5f": 1, "Th 6d": 1, "Am 6d": 1, "the rest": 2}, "shares_within_0.3_eV_of_the_conduction_band_bottom_percent": {"Am 5f": 80, "O 2p": 15, "Th 5f": 2, "Th 6d": 2, "the rest": 2}, "shares_of_the_highest_filled_state_percent": {"Am 5f": 54, "O 2p": 40, "Th 5f": 1, "Am 6d": 1, "Th 6d": 1, "the rest": 2}, "shares_of_the_lowest_empty_state_percent": {"Am 5f": 83, "O 2p": 12, "Th 6d": 2, "Th 5f": 2, "the rest": 2}}, "ground_state": {"method": "r²SCAN", "program": "our DFT code", "energy_above_hull_meV_per_atom": 28, "magnetic_order": "antiferromagnetic"}, "notes_on_the_results": {"notes": ["The remaining notes are on the crystal's structure and ground state.", "The ground state's moments on americium are the spins alone, without the orbital moments that spin–orbit coupling brings. The real moments on americium, and their order, may be quite different, or they may vanish.", "Against the structure on which the magnetic orders were first compared, the lowest one's relaxation strains the crystal by up to 2.1%."]}, "run_times": {"this_property": ["Our DFT code, r²SCAN single point with density of states (18 atoms, 120 k-points, 672-point k-mesh for the density of states, spin-polarised): 34 s on 16 vCPUs (AMD EPYC)."]}}